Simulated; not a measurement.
{"formula": "Ba2Ni4CuSi4", "space_group": "C2/m", "property": "electric field gradients and quadrupole couplings", "method": {"name": "r²SCAN", "program": "our DFT code", "known_error": "In our tests on 74 crystals, 83 quadrupole couplings of various elements lay typically 10% from the measured ones, and within 25% four times in five, though small ones can be far off."}, "notes": ["The gradients are for atoms at rest. Vzz is the tensor's principal value of largest size. A coupling is the size of eQVzz/h, for the isotope's tabulated quadrupole moment Q (Stone, IAEA, INDC(NDS)-0833, 2021). A site's number counts its element's sites in the structure's order."], "caution": "Some of these results are doubtful; see the notes after them.", "values": {"sites": {"Ba": {"Vzz_1e21_V_per_m2": -7.97, "asymmetry": 0.36, "isotope": "137Ba", "quadrupole_coupling_size_MHz": 45.5, "highest_NQR_line_MHz": 23.2}, "Ni1": {"Vzz_1e21_V_per_m2": -1.9, "asymmetry": 0.01, "isotope": "61Ni", "quadrupole_coupling_size_MHz": 7.46, "highest_NQR_line_MHz": 3.73}, "Ni2": {"Vzz_1e21_V_per_m2": -1.13, "asymmetry": 0.43, "isotope": "61Ni", "quadrupole_coupling_size_MHz": 4.41, "highest_NQR_line_MHz": 2.27}, "Cu": {"Vzz_1e21_V_per_m2": -2.76, "asymmetry": 0.81, "Vzz_axis": "at 14° to its shortest bond (to Ni)", "isotope": "63Cu", "quadrupole_coupling_size_MHz": 14.7, "highest_NQR_line_MHz": 8.1}, "Si1": {"Vzz_1e21_V_per_m2": -2.44, "asymmetry": 0.99}, "Si2": {"Vzz_1e21_V_per_m2": -1.98, "asymmetry": 0.15}}}, "structure": {"cell": {"a": 12.32, "b": 3.956, "c": 9.477, "beta": 118.45}, "sites": [["Ba", "4i", 0.3263, 0, 0.3607], ["Ni", "4i", 0.1655, 0, 0.9288], ["Ni", "4i", 0.464, 0, 0.8127], ["Cu", "2a", 0, 0, 0], ["Si", "4i", 0.0278, 0, 0.2916], ["Si", "4i", 0.3548, 0, 0.953]], "relaxed_in": "r²SCAN", "starting_structure": "a calculated one, made by putting other elements into a structure from the Materials Project or the Crystallography Open Database and relaxing it with the learned potential PET-OMat"}, "ground_state": {"method": "r²SCAN", "program": "our DFT code", "energy_above_hull_meV_per_atom": 39, "magnetic_order": "none"}, "notes_on_the_results": {"notes": ["By Löwdin's projections, Cu's d orbitals hold 9.67 electrons, and dxy + dx²−y² − (dxz + dyz)/2 − dz² is +0.01, with z along the axis of Vzz. These counts move charge from anions to cations, so they compare only between sites with like neighbours, and to about 0.03 electron. A positive imbalance makes Vzz more positive, but uneven p orbitals, which aren't counted, often outweigh it.", "The gradient at Ni1 and Ni2 is less sure than the known error says. In our repeats of gradients over 0.3 × 10²¹ V/m² that passed our other checks, our DFT code's and VASP's sizes differed by over a quarter at 17 of 48 sites of Ni and 12 of 44 of Ir, against 4% of all others.", "At Ba, Ni1, Ni2, Si1 and Si2, a coarser mesh of k-points may change the gradient by up to a quarter, or by 0.04 × 10²¹ V/m² where it is small.", "Where the asymmetry is near 1, Vzz's sign and axis say little."]}, "run_times": {"this_property": ["Our DFT code, r²SCAN single point with electric field gradients, 2 runs (11 atoms): 17 s (432 k-points) and 29 s (972 k-points) on 16 vCPUs (AMD EPYC).", "Our DFT code, r²SCAN single point (11 atoms, 432 k-points): 20 s on 16 vCPUs (AMD EPYC).", "Together these used 18 vCPU-minutes."]}}